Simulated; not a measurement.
{"material": "YAu on β-Ga₂O₃(100)", "family": "contacts to zinc oxide and gallium oxide", "design": {"semiconductor": "beta-Ga2O3", "face": "(100)", "contact": "YAu"}, "name": "YAu on β-Ga₂O₃(100)", "semiconductor": "beta-Ga2O3", "semiconductor_face": "(100)", "contact": "YAu", "contact_structure": "relaxed from COD 1510318", "contact_space_group": "Pm-3m", "spin": "none, so any magnetic order is left out", "terminating_element": null, "segregated_element": null, "method": "Periodic cells of alternating semiconductor and contact, each with two interfaces and its own orientation of the contact, which takes the strain. The learned potential PET-MAD chose each cell's endings and arrangement. The DFT code then relaxed all but the semiconductor's middle in r²SCAN (PAW, 480 eV). A barrier joins r²SCAN's Fermi level to the bulk's HSE06 band edges through the electrostatic potential in that middle. It and the interface energy are means of the cell's two interfaces. The interface energy is against the bulk semiconductor and the strained contact, whose strain energy is the learned potential's, at the chemical potentials given, which are in the middle of any range that is left free, and against the pure element for any added atoms. That with no reservoir has each cell at the potentials that favour it least, of those that the two crystals allow. A relaxation has settled once its forces are under 0.12 eV/Å and the next step promises under 0.03 eV, or once they are under 0.35 eV/Å and two steps have gained under 0.03 eV.", "check_against_measurements": {"summary": "This method failed its comparison with measurements on such contacts. Against published electron barriers of 28 contacts on ZnO and β-Ga₂O₃, it was 0.57 eV off (root mean square), and 0.28 eV too low on average. The difference between two contacts was 0.75 eV off, which is worse than the 0.25 eV of predicting none, as it makes barriers vary with the metal far more than measured ones do. Compounds and interface energies are unchecked. That comparison came before the search was made to favour stoichiometric faces, and a rerun of most of its cases was still worse than predicting none. The calculated gaps of ZnO and β-Ga₂O₃ are only 2.50 and 4.19 eV, against a measured 3.35 (as quoted in Allen's thesis, University of Canterbury, 2008) and 4.88 (as quoted by Mock et al., Physical Review B 96, 245205, 2017), so hole barriers are probably too low. So these values are this method's, and aren't known to be a real contact's.", "properties": {}}, "notes": ["every interface is clean and at 0 K; the search lets the outer 3 to 4 Å of each crystal mix, which for a reactive metal can take up most or all of the contact, as that may be only 11 Å thick", "the search is short and can miss the lowest arrangement, and the barriers have no image lowering or band bending", "the k-mesh is shifted to leave out the zone's centre, so states at a band's very edge aren't sampled; a negative barrier means that the Fermi level lies in the band, and its size is rough", "in choosing the cells, any more or less O than a stoichiometric face has was priced at whichever end of the semiconductor's range of chemical potentials favours it least"], "caution": "Some of these results are doubtful; see the notes after them.", "electron_barrier_eV": 0.1, "hole_barrier_eV": 4.09, "hse06_band_gap_eV": 4.19, "interface_energy_J_per_m2": -3.53, "interface_energy_with_no_reservoir_J_per_m2": -1.87, "values_are": "means over the cells", "cells_without_a_result": 0, "barrier_standard_error_eV": 0.19, "barrier_standard_error_is": "from the 0.27 eV by which such a contact's cells usually scatter", "chemical_potentials_against_the_elements_eV": {"Ga": -2.61, "O": -1.74, "Y": -0.94, "Au": -0.94}, "cells": [{"contact_face": "(110)", "contact_strains_percent": [3.8, -6.5], "area_angstrom2": 52.9, "formula": "Au17Ga52O85Y19", "electron_barrier_eV": 0.1, "hole_barrier_eV": 4.08, "interface_energy_J_per_m2": -4.0, "k_mesh": [6, 4, 1], "largest_force_eV_per_angstrom": 0.068, "relaxation_settled": true, "thickest_mixed_layer_angstrom": 3.4, "contact_atoms": 36, "contact_atoms_over_3.6_angstrom_from_the_semiconductors": 18, "structure_from_the_learned_potential": {"lattice_angstrom": [[0.0, 5.808, 0.0], [-9.115, 0.0, 0.0], [4.147, -0.834, 44.095]], "species": ["Au", "Au", "Au", "Y", "Y", "Au", "Au", "O", "Y", "Ga", "Y", "Y", "O", "O", "Ga", "O", "O", "Ga", "O", "Y", "Y", "O", "O", "O", "Ga", "O", "O", "Ga", "O", "O", "Ga", "Ga", "Ga", "Ga", "O", "O", "O", "O", "O", "O", "Ga", "Ga", "Ga", "O", "Ga", "Ga", "Ga", "O", "O", "O", "O", "O", "O", "O", "O", "O", "O", "O", "Ga", "Ga", "Ga", "Ga", "Ga", "Ga", "O", "O", "O", "O", "O", "O", "Ga", "Ga", "Ga", "Ga", "Ga", "Ga", "O", "O", "O", "O", "O", "O", "O", "O", "O", "O", "O", "O", "Ga", "Ga", "Ga", "Ga", "Ga", "Ga", "O", "O", "O", "O", "O", "O", "Ga", "Ga", "Ga", "Ga", "Ga", "Ga", "O", "O", "O", "O", "O", "O", "O", "O", "O", "O", "O", "Ga", "O", "Ga", "Ga", "Ga", "Ga", "Ga", "O", "O", "O", "O", "O", "O", "Ga", "Ga", "Ga", "Ga", "Ga", "O", "Ga", "O", "O", "O", "O", "O", "O", "Ga", "O", "O", "O", "Y", "Y", "O", "Y", "Y", "O", "Au", "Au", "Au", "Y", "Y", "Au", "Au", "Au", "Y", "Y", "Y", "Au", "Au", "Au", "Y", "Y", "Y", "Au", "Au", "Au"], "cartesian_positions_angstrom": [[-2.75, 1.373, -19.103], [-8.609, 0.612, -18.61], [-6.611, 3.631, -18.521], [-0.674, 3.514, -18.622], [-5.494, 0.649, -18.275], [-3.509, 4.004, -17.799], [-8.234, 2.408, -16.427], [-4.732, 1.141, -16.383], [-2.706, 0.522, -16.006], [-1.726, 3.272, -15.812], [-5.415, 3.038, -15.536], [-8.05, 5.345, -15.524], [-1.126, 5.016, -15.132], [-6.051, 4.949, -14.74], [-8.003, 2.224, -13.918], [-3.173, 0.567, -13.672], [-6.085, 2.197, -13.612], [-2.722, 2.482, -13.474], [-8.332, 0.406, -13.545], [-5.384, 0.239, -13.02], [-1.097, 5.337, -12.892], [-0.093, 3.199, -12.897], [-4.686, 4.404, -11.14], [-1.244, 1.238, -11.232], [-3.172, 3.058, -11.056], [-4.715, 1.593, -11.072], [-7.502, 1.614, -11.033], [-9.098, 2.792, -10.995], [-7.518, 4.266, -11.035], [-1.521, 4.23, -10.921], [-6.142, 2.961, -10.743], [-7.575, 0.024, -10.041], [-4.574, 0.087, -9.938], [-1.47, -0.01, -9.88], [-3.088, 2.887, -9.085], [-9.117, 2.845, -9.019], [-3.043, 0.083, -8.988], [-9.04, 0.026, -8.947], [-6.089, 0.057, -8.951], [-6.074, 2.922, -8.869], [-1.546, 2.903, -7.988], [-7.641, 2.902, -7.869], [-4.527, 2.918, -7.862], [-1.53, 4.514, -7.101], [-6.087, 5.717, -7.019], [-9.106, 5.72, -7.02], [-3.03, 5.749, -7.019], [-4.535, 4.532, -7.014], [-7.604, 4.496, -6.971], [-1.531, 1.352, -6.944], [-4.54, 1.339, -6.9], [-7.602, 1.329, -6.883], [-3.022, 0.149, -5.069], [-0.023, 0.146, -5.074], [-6.071, 0.149, -5.069], [-3.038, 2.77, -4.931], [0.0, 2.77, -4.931], [-6.076, 2.77, -4.931], [-1.519, 1.561, -4.864], [-7.596, 1.561, -4.864], [-4.557, 1.561, -4.864], [-3.038, 4.38, -4.054], [0.0, 4.38, -4.054], [-6.076, 4.38, -4.054], [-1.519, 4.423, -3.02], [-7.596, 4.423, -3.02], [-4.557, 4.423, -3.02], [-1.519, 1.426, -2.931], [-7.596, 1.426, -2.931], [-4.557, 1.426, -2.931], [0.0, 1.469, -1.897], [-6.076, 1.469, -1.897], [-3.038, 1.469, -1.897], [-1.519, 4.288, -1.087], [-7.596, 4.288, -1.087], [-4.557, 4.288, -1.087], [0.0, 3.079, -1.02], [-6.076, 3.079, -1.02], [-3.038, 3.079, -1.02], [0.0, 5.69, -0.913], [-6.076, 5.69, -0.913], [-3.038, 5.69, -0.913], [-1.519, 4.504, 0.913], [-7.596, 4.504, 0.913], [-4.557, 4.504, 0.913], [-1.519, 1.308, 1.02], [-7.596, 1.308, 1.02], [-4.557, 1.308, 1.02], [0.0, 0.099, 1.087], [-6.076, 0.099, 1.087], [-3.038, 0.099, 1.087], [-1.519, 2.918, 1.897], [-7.596, 2.918, 1.897], [-4.557, 2.918, 1.897], [0.0, 2.961, 2.931], [-6.076, 2.961, 2.931], [-3.038, 2.961, 2.931], [0.0, 5.772, 3.02], [-6.076, 5.772, 3.02], [-3.038, 5.772, 3.02], [-7.596, 0.006, 4.054], [-4.557, 0.006, 4.054], [-1.519, 0.006, 4.054], [0.0, 2.826, 4.864], [-6.076, 2.826, 4.864], [-3.038, 2.826, 4.864], [-7.596, 1.616, 4.931], [-4.557, 1.616, 4.931], [-1.519, 1.616, 4.931], [-7.612, 4.234, 5.082], [-4.534, 4.236, 5.085], [-1.524, 4.236, 5.088], [-6.077, 3.058, 6.887], [-0.016, 3.037, 6.93], [-3.023, 3.039, 6.946], [-6.082, 5.624, 6.974], [-0.018, 5.628, 7.062], [-4.556, 4.44, 7.042], [-3.018, 5.631, 7.103], [-7.604, 4.433, 7.049], [-1.517, 4.417, 7.059], [-6.07, 1.445, 7.743], [-0.047, 1.448, 7.86], [-2.992, 1.46, 7.898], [-7.58, 1.468, 8.822], [-4.583, 1.471, 8.847], [-1.501, 1.5, 9.038], [-4.606, 4.335, 9.03], [-7.58, 4.315, 9.054], [-1.496, 4.315, 9.098], [-3.069, 4.415, 10.007], [-6.082, 4.274, 10.101], [-9.086, 4.352, 10.096], [-7.596, 1.455, 10.656], [-4.584, 1.445, 10.702], [-3.129, 0.191, 10.98], [-1.5, 1.295, 10.976], [-3.174, 2.815, 11.009], [-6.087, 2.634, 11.019], [-9.014, 0.174, 11.026], [-6.106, 0.099, 11.124], [-8.94, 2.8, 11.188], [-1.685, 1.587, 12.866], [-3.078, 3.007, 12.9], [-1.667, 4.282, 13.218], [-4.354, 4.378, 13.29], [-4.413, 1.689, 13.548], [-6.06, 0.064, 13.46], [-9.048, 3.085, 13.521], [-7.136, 4.075, 13.863], [-2.838, 0.038, 14.143], [-5.442, 3.244, 15.007], [-4.952, 5.451, 15.464], [-7.947, 1.27, 15.642], [-2.07, 2.339, 15.778], [-1.503, 5.661, 17.151], [-4.841, 0.156, 17.508], [-0.276, 2.819, 17.894], [-7.878, 5.374, 17.865], [-6.416, 2.798, 17.886], [-3.378, 3.395, 17.887], [-1.891, 5.23, 20.079], [-7.678, 0.959, 20.316], [-4.804, 3.18, 20.288], [-1.492, 2.302, 20.726], [-8.09, 3.882, 20.736], [-4.722, 6.076, 20.708], [-0.094, 2.916, 23.418], [-6.197, 5.025, 23.012], [-3.265, 1.292, 23.062], [-0.421, 5.852, 22.634], [-6.24, 2.146, 22.644], [-3.029, 4.182, 22.751]]}, "structure_relaxed_in_r2scan": {"lattice_angstrom": [[0.0, 5.808, 0.0], [-9.115, 0.0, 0.0], [4.288, -0.779, 43.952]], "species": ["Au", "Au", "Au", "Y", "Y", "Au", "Au", "O", "Y", "Ga", "Y", "Y", "O", "O", "Ga", "O", "O", "Ga", "O", "Y", "Y", "O", "O", "O", "Ga", "O", "O", "Ga", "O", "O", "Ga", "Ga", "Ga", "Ga", "O", "O", "O", "O", "O", "O", "Ga", "Ga", "Ga", "O", "Ga", "Ga", "Ga", "O", "O", "O", "O", "O", "O", "O", "O", "O", "O", "O", "Ga", "Ga", "Ga", "Ga", "Ga", "Ga", "O", "O", "O", "O", "O", "O", "Ga", "Ga", "Ga", "Ga", "Ga", "Ga", "O", "O", "O", "O", "O", "O", "O", "O", "O", "O", "O", "O", "Ga", "Ga", "Ga", "Ga", "Ga", "Ga", "O", "O", "O", "O", "O", "O", "Ga", "Ga", "Ga", "Ga", "Ga", "Ga", "O", "O", "O", "O", "O", "O", "O", "O", "O", "O", "O", "Ga", "O", "Ga", "Ga", "Ga", "Ga", "Ga", "O", "O", "O", "O", "O", "O", "Ga", "Ga", "Ga", "Ga", "Ga", "O", "Ga", "O", "O", "O", "O", "O", "O", "Ga", "O", "O", "O", "Y", "Y", "O", "Y", "Y", "O", "Au", "Au", "Au", "Y", "Y", "Au", "Au", "Au", "Y", "Y", "Y", "Au", "Au", "Au", "Y", "Y", "Y", "Au", "Au", "Au"], "cartesian_positions_angstrom": [[-2.788, 1.356, -19.025], [-8.625, 0.535, -18.586], [-6.675, 3.679, -18.489], [-0.691, 3.476, -18.643], [-5.525, 0.658, -18.263], [-3.522, 4.025, -17.808], [-8.249, 2.438, -16.418], [-4.738, 1.137, -16.354], [-2.695, 0.556, -16.082], [-1.727, 3.331, -15.803], [-5.455, 3.045, -15.558], [-8.04, 5.386, -15.513], [-1.123, 5.051, -15.124], [-6.066, 4.938, -14.711], [-7.978, 2.234, -13.926], [-3.149, 0.589, -13.673], [-6.044, 2.221, -13.55], [-2.737, 2.481, -13.514], [-8.314, 0.42, -13.495], [-5.332, 0.254, -13.069], [-1.065, 5.343, -12.917], [-0.043, 3.224, -12.87], [-4.698, 4.387, -11.111], [-1.251, 1.283, -11.19], [-3.136, 3.028, -11.085], [-4.718, 1.575, -11.029], [-7.506, 1.624, -10.951], [-9.079, 2.814, -10.999], [-7.53, 4.244, -10.937], [-1.51, 4.25, -10.91], [-6.122, 2.951, -10.748], [-7.579, 0.027, -10.008], [-4.581, 0.065, -9.936], [-1.478, 0.005, -9.886], [-3.074, 2.895, -9.044], [-9.12, 2.857, -8.974], [-3.048, 0.07, -8.96], [-9.058, 0.026, -8.914], [-6.087, 0.052, -8.913], [-6.064, 2.922, -8.845], [-1.544, 2.913, -7.971], [-7.633, 2.908, -7.872], [-4.518, 2.919, -7.864], [-1.531, 4.51, -7.03], [-6.085, 5.71, -7.013], [-9.107, 5.718, -7.014], [-3.032, 5.744, -7.018], [-4.534, 4.522, -6.962], [-7.603, 4.493, -6.929], [-1.535, 1.351, -6.9], [-4.538, 1.339, -6.865], [-7.601, 1.331, -6.854], [-3.025, 0.158, -5.032], [-0.018, 0.156, -5.038], [-6.071, 0.157, -5.035], [-3.038, 2.77, -4.931], [0.0, 2.77, -4.931], [-6.076, 2.77, -4.931], [-1.519, 1.561, -4.864], [-7.596, 1.561, -4.864], [-4.557, 1.561, -4.864], [-3.038, 4.38, -4.054], [0.0, 4.38, -4.054], [-6.076, 4.38, -4.054], [-1.519, 4.423, -3.02], [-7.596, 4.423, -3.02], [-4.557, 4.423, -3.02], [-1.519, 1.426, -2.931], [-7.596, 1.426, -2.931], [-4.557, 1.426, -2.931], [0.0, 1.469, -1.897], [-6.076, 1.469, -1.897], [-3.038, 1.469, -1.897], [-1.519, 4.288, -1.087], [-7.596, 4.288, -1.087], [-4.557, 4.288, -1.087], [0.0, 3.079, -1.02], [-6.076, 3.079, -1.02], [-3.038, 3.079, -1.02], [0.0, 5.69, -0.913], [-6.076, 5.69, -0.913], [-3.038, 5.69, -0.913], [-1.519, 4.504, 0.913], [-7.596, 4.504, 0.913], [-4.557, 4.504, 0.913], [-1.519, 1.308, 1.02], [-7.596, 1.308, 1.02], [-4.557, 1.308, 1.02], [0.0, 0.099, 1.087], [-6.076, 0.099, 1.087], [-3.038, 0.099, 1.087], [-1.519, 2.918, 1.897], [-7.596, 2.918, 1.897], [-4.557, 2.918, 1.897], [0.0, 2.961, 2.931], [-6.076, 2.961, 2.931], [-3.038, 2.961, 2.931], [0.0, 5.772, 3.02], [-6.076, 5.772, 3.02], [-3.038, 5.772, 3.02], [-7.596, 0.006, 4.054], [-4.557, 0.006, 4.054], [-1.519, 0.006, 4.054], [0.0, 2.826, 4.864], [-6.076, 2.826, 4.864], [-3.038, 2.826, 4.864], [-7.596, 1.616, 4.931], [-4.557, 1.616, 4.931], [-1.519, 1.616, 4.931], [-7.595, 4.226, 5.045], [-4.537, 4.228, 5.048], [-1.53, 4.226, 5.047], [-6.06, 3.048, 6.863], [-0.011, 3.041, 6.87], [-3.028, 3.028, 6.91], [-6.06, 5.642, 6.953], [-0.011, 5.636, 6.968], [-4.542, 4.442, 7.058], [-3.02, 5.655, 7.039], [-7.59, 4.446, 7.054], [-1.519, 4.427, 7.072], [-6.023, 1.449, 7.81], [-0.038, 1.443, 7.821], [-3.023, 1.455, 7.948], [-7.587, 1.469, 8.771], [-4.57, 1.466, 8.935], [-1.482, 1.501, 8.969], [-4.568, 4.328, 9.003], [-7.59, 4.317, 8.993], [-1.489, 4.324, 9.04], [-3.042, 4.39, 10.037], [-6.076, 4.29, 10.046], [-9.086, 4.35, 10.083], [-7.592, 1.471, 10.62], [-4.56, 1.468, 10.928], [-3.066, 0.178, 10.93], [-1.48, 1.33, 10.945], [-3.07, 2.804, 11.004], [-6.116, 2.663, 10.924], [-9.004, 0.186, 10.939], [-6.145, 0.095, 11.033], [-8.967, 2.787, 11.119], [-1.608, 1.534, 12.823], [-3.021, 2.947, 12.99], [-1.624, 4.286, 13.079], [-4.396, 4.276, 13.176], [-4.479, 1.496, 12.969], [-6.162, -0.006, 13.346], [-9.098, 3.034, 13.55], [-7.184, 3.998, 13.753], [-2.891, -0.012, 13.925], [-5.483, 3.26, 14.914], [-5.066, 5.492, 15.299], [-7.739, 1.283, 15.629], [-2.593, 2.299, 15.658], [-1.666, 5.734, 16.942], [-4.9, 0.296, 17.315], [-0.44, 2.641, 17.764], [-8.118, 5.326, 17.771], [-6.511, 2.912, 17.823], [-3.446, 3.604, 17.809], [-1.788, 5.234, 19.965], [-7.606, 0.98, 20.154], [-4.771, 3.186, 20.195], [-1.472, 2.302, 20.636], [-8.047, 3.905, 20.684], [-4.63, 6.079, 20.577], [-0.078, 2.917, 23.279], [-6.189, 5.074, 22.908], [-3.226, 1.269, 22.972], [-0.375, 5.848, 22.547], [-6.21, 2.187, 22.491], [-2.982, 4.161, 22.626]]}}, {"contact_face": "(110)", "contact_strains_percent": [3.0, -5.7], "area_angstrom2": 70.6, "formula": "Au23Ga72O113Y25", "electron_barrier_eV": 0.1, "hole_barrier_eV": 4.09, "interface_energy_J_per_m2": -3.06, "rough_electron_barriers_at_the_semiconductors_upper_and_lower_faces_from_the_field_in_its_middle_eV": [0.0, 0.2], "k_mesh": [4, 2, 1], "largest_force_eV_per_angstrom": 0.092, "relaxation_settled": true, "thickest_mixed_layer_angstrom": 3.6, "contact_atoms": 48, "contact_atoms_over_3.6_angstrom_from_the_semiconductors": 18, "structure_from_the_learned_potential": {"lattice_angstrom": [[-6.077, 0.0, 0.0], [-3.038, -11.616, 0.0], [-3.051, -5.305, 44.718]], "species": ["Au", "Au", "Au", "Au", "Y", "Y", "Y", "Y", "O", "Ga", "Ga", "Au", "Au", "Au", "O", "Y", "Y", "Y", "O", "O", "Ga", "O", "Y", "O", "O", "O", "O", "Ga", "O", "O", "O", "O", "O", "Ga", "Ga", "O", "O", "O", "Ga", "Ga", "Ga", "Ga", "Ga", "Ga", "O", "O", "O", "O", "O", "O", "O", "O", "Ga", "Ga", "Ga", "Ga", "Ga", "Ga", "Ga", "Ga", "O", "O", "O", "O", "O", "O", "O", "O", "O", "O", "O", "O", "O", "O", "O", "O", "Ga", "Ga", "Ga", "Ga", "Ga", "Ga", "Ga", "Ga", "O", "O", "O", "O", "O", "O", "O", "O", "Ga", "Ga", "Ga", "Ga", "Ga", "Ga", "Ga", "Ga", "O", "O", "O", "O", "O", "O", "O", "O", "O", "O", "O", "O", "O", "O", "O", "O", "Ga", "Ga", "Ga", "Ga", "Ga", "Ga", "Ga", "Ga", "O", "O", "O", "O", "O", "O", "O", "O", "Ga", "Ga", "Ga", "Ga", "Ga", "Ga", "Ga", "Ga", "O", "O", "O", "O", "O", "O", "O", "O", "O", "O", "O", "O", "O", "O", "O", "O", "Ga", "Ga", "Ga", "Ga", "Ga", "Ga", "Ga", "Ga", "O", "O", "O", "O", "O", "O", "O", "O", "Ga", "Ga", "Ga", "Ga", "O", "Ga", "Ga", "O", "O", "Ga", "O", "O", "Ga", "O", "O", "O", "O", "O", "Y", "O", "O", "Ga", "O", "Y", "Y", "Y", "O", "O", "Y", "O", "Au", "Y", "Ga", "Au", "Au", "Ga", "Ga", "Au", "Y", "Y", "Y", "Au", "Au", "Au", "Au", "Y", "Y", "Y", "Y", "Au", "Au", "Au", "Au", "Y", "Y", "Y", "Y", "Au", "Au", "Au", "Au"], "cartesian_positions_angstrom": [[-4.172, -2.877, -18.736], [-1.939, -5.692, -18.97], [-3.436, -11.413, -18.3], [-5.371, -9.228, -17.744], [-5.046, -6.027, -18.373], [-2.118, -8.571, -18.255], [-1.126, -2.898, -17.741], [-6.555, -12.048, -16.545], [-1.714, -1.581, -16.195], [-4.328, -3.578, -16.353], [-2.626, -5.491, -16.417], [-4.148, -7.462, -15.98], [-6.272, -5.255, -15.935], [-2.874, -9.987, -15.918], [-6.504, -12.018, -14.43], [-1.631, -1.604, -13.976], [-7.594, -7.408, -13.738], [-4.525, -4.499, -13.449], [-3.711, -11.353, -13.482], [-6.244, -5.801, -13.217], [-4.516, -9.773, -13.03], [-2.826, -5.788, -13.155], [-7.688, -10.902, -13.034], [-6.198, -9.159, -13.217], [-6.242, -3.039, -12.96], [-2.883, -3.061, -12.895], [-2.934, -8.865, -12.793], [-1.497, -4.504, -12.798], [-4.635, -10.018, -11.059], [-4.568, -4.168, -11.08], [-4.57, -1.407, -11.121], [-7.536, -7.406, -11.015], [-1.542, -1.525, -11.076], [-6.063, -2.77, -10.964], [-3.073, -2.784, -10.939], [-1.498, -4.232, -10.931], [-4.587, -7.435, -10.927], [-7.548, -10.065, -10.919], [-3.019, -8.584, -10.821], [-6.082, -8.667, -10.706], [-4.556, -5.767, -10.082], [-4.568, -11.613, -10.041], [-1.498, -5.831, -9.966], [-7.596, -11.62, -9.867], [-3.052, -5.78, -9.029], [-6.04, -5.766, -9.002], [-6.069, -2.852, -9.015], [-3.056, -2.872, -9.007], [-3.089, -11.551, -8.979], [-6.036, -11.572, -8.96], [-3.028, -8.737, -8.913], [-6.079, -8.747, -8.836], [-1.52, -2.883, -7.941], [-4.566, -2.892, -7.916], [-4.535, -8.69, -7.818], [-7.611, -8.702, -7.801], [-3.04, -5.85, -7.048], [-6.067, -5.863, -7.041], [-0.019, -0.086, -7.012], [-3.028, -0.088, -7.01], [-7.599, -7.061, -7.018], [-4.563, -1.276, -7.054], [-4.545, -7.073, -6.984], [-1.522, -1.307, -7.004], [-1.519, -4.454, -6.946], [-4.555, -4.455, -6.925], [-7.606, -10.298, -6.885], [-4.549, -10.284, -6.876], [-3.038, -11.47, -5.06], [-6.079, -11.469, -5.064], [-6.078, -5.652, -5.073], [-3.034, -5.649, -5.071], [-3.038, -8.846, -4.931], [-6.076, -8.846, -4.931], [-6.076, -3.038, -4.931], [-3.038, -3.038, -4.931], [-7.596, -10.055, -4.864], [-4.557, -10.055, -4.864], [-4.557, -4.247, -4.864], [-1.519, -4.247, -4.864], [-6.076, -1.428, -4.054], [-3.038, -1.428, -4.054], [-6.076, -7.236, -4.054], [-3.038, -7.236, -4.054], [-4.557, -1.385, -3.02], [-1.519, -1.385, -3.02], [-4.557, -7.193, -3.02], [-7.596, -7.193, -3.02], [-7.596, -10.19, -2.931], [-4.557, -10.19, -2.931], [-4.557, -4.382, -2.931], [-1.519, -4.382, -2.931], [-6.076, -10.147, -1.897], [-3.038, -10.147, -1.897], [-3.038, -4.339, -1.897], [-6.076, -4.339, -1.897], [-4.557, -1.52, -1.087], [-1.519, -1.52, -1.087], [-4.557, -7.328, -1.087], [-7.596, -7.328, -1.087], [-3.038, -2.729, -1.02], [-6.076, -2.729, -1.02], [-3.038, -8.537, -1.02], [-6.076, -8.537, -1.02], [-3.038, -0.118, -0.913], [-6.076, -0.118, -0.913], [-3.038, -5.926, -0.913], [-6.076, -5.926, -0.913], [-4.557, -1.303, 0.913], [-1.519, -1.303, 0.913], [-4.557, -7.111, 0.913], [-7.596, -7.111, 0.913], [-7.596, -10.308, 1.02], [-4.557, -10.308, 1.02], [-4.557, -4.5, 1.02], [-1.519, -4.5, 1.02], [-6.076, -11.517, 1.087], [-3.038, -11.517, 1.087], [-3.038, -5.709, 1.087], [-6.076, -5.709, 1.087], [-4.557, -2.89, 1.897], [-1.519, -2.89, 1.897], [-4.557, -8.698, 1.897], [-7.596, -8.698, 1.897], [-3.038, -2.847, 2.931], [-6.076, -2.847, 2.931], [-3.038, -8.655, 2.931], [-6.076, -8.655, 2.931], [-3.038, -0.036, 3.02], [-6.076, -0.036, 3.02], [-3.038, -5.844, 3.02], [-6.076, -5.844, 3.02], [-4.557, -11.61, 4.054], [-7.596, -11.61, 4.054], [-1.519, -5.802, 4.054], [-4.557, -5.802, 4.054], [-3.038, -2.982, 4.864], [-6.076, -2.982, 4.864], [-3.038, -8.79, 4.864], [-6.076, -8.79, 4.864], [-1.519, -4.192, 4.931], [-4.557, -4.192, 4.931], [-7.596, -10.0, 4.931], [-4.557, -10.0, 4.931], [-1.511, -1.574, 5.067], [-4.565, -1.575, 5.066], [-7.596, -7.371, 5.072], [-4.558, -7.371, 5.072], [-3.038, -8.564, 6.888], [-6.08, -8.551, 6.892], [-3.036, -2.775, 6.898], [-6.076, -2.774, 6.934], [-3.042, -0.14, 6.973], [-3.037, -5.919, 7.041], [-6.078, -5.94, 7.066], [-6.078, -0.164, 7.054], [-1.533, -1.361, 7.019], [-4.548, -1.362, 7.018], [-4.549, -7.143, 7.026], [-7.606, -7.144, 7.026], [-6.081, -10.146, 7.832], [-3.043, -10.141, 7.872], [-3.03, -4.318, 7.937], [-6.072, -4.337, 7.946], [-4.576, -10.118, 8.914], [-7.587, -10.111, 8.92], [-1.578, -1.521, 8.968], [-4.498, -1.512, 8.967], [-4.529, -7.281, 8.977], [-7.627, -7.284, 8.979], [-4.547, -4.291, 9.03], [-1.518, -4.295, 9.041], [-6.076, -1.528, 9.842], [-6.079, -7.309, 9.914], [-3.038, -7.183, 10.021], [-3.037, -1.431, 10.057], [-3.05, -11.509, 10.782], [-4.623, -10.141, 10.835], [-7.54, -10.146, 10.835], [-6.074, -8.818, 10.99], [-6.061, -5.722, 10.956], [-4.554, -4.314, 10.979], [-3.075, -8.8, 11.025], [-6.08, -11.479, 11.037], [-1.5, -4.302, 10.994], [-3.042, -5.671, 11.07], [-6.061, -2.917, 11.106], [-3.036, -2.935, 11.202], [-7.8, -10.292, 12.836], [-4.375, -10.232, 12.874], [-6.11, -0.57, 12.876], [-4.514, -4.562, 12.968], [-1.487, -4.512, 12.961], [-3.021, -8.876, 12.978], [-7.781, -7.545, 13.22], [-6.037, -6.289, 13.093], [-2.955, -5.885, 13.738], [-3.081, -2.795, 13.555], [-1.797, -1.151, 13.836], [-4.363, -7.637, 13.85], [-6.12, -11.03, 14.05], [-4.446, -1.214, 14.033], [-7.576, -7.732, 16.087], [-4.532, -7.926, 16.067], [-6.16, -5.507, 16.381], [-3.307, -5.163, 16.507], [-5.751, -1.385, 16.175], [-1.415, -3.339, 16.498], [-8.647, -10.165, 16.748], [-6.118, -10.141, 16.993], [-4.916, -3.493, 18.238], [-2.115, -6.719, 18.777], [-1.369, -0.543, 18.265], [-5.192, -6.368, 18.904], [-4.267, -0.681, 18.518], [-4.088, -9.137, 18.83], [-1.966, -3.613, 19.052], [-7.912, -10.283, 20.379], [-4.454, -7.815, 21.484], [-6.443, -4.705, 21.29], [-3.272, -2.002, 21.211], [-4.943, -10.859, 21.081], [-7.482, -7.563, 21.566], [-3.389, -5.037, 21.238], [-6.199, -1.752, 20.626], [-6.425, -9.642, 23.581], [-2.238, -6.265, 24.054], [-4.944, -3.791, 24.266], [-0.55, -0.561, 23.3], [-3.317, -9.2, 24.077], [-5.256, -6.86, 24.328], [-1.833, -3.309, 23.562], [-3.713, -1.05, 24.023]]}, "structure_relaxed_in_r2scan": {"lattice_angstrom": [[-6.077, 0.0, 0.0], [-3.038, -11.616, 0.0], [-3.03, -5.365, 44.652]], "species": ["Au", "Au", "Au", "Au", "Y", "Y", "Y", "Y", "O", "Ga", "Ga", "Au", "Au", "Au", "O", "Y", "Y", "Y", "O", "O", "Ga", "O", "Y", "O", "O", "O", "O", "Ga", "O", "O", "O", "O", "O", "Ga", "Ga", "O", "O", "O", "Ga", "Ga", "Ga", "Ga", "Ga", "Ga", "O", "O", "O", "O", "O", "O", "O", "O", "Ga", "Ga", "Ga", "Ga", "Ga", "Ga", "Ga", "Ga", "O", "O", "O", "O", "O", "O", "O", "O", "O", "O", "O", "O", "O", "O", "O", "O", "Ga", "Ga", "Ga", "Ga", "Ga", "Ga", "Ga", "Ga", "O", "O", "O", "O", "O", "O", "O", "O", "Ga", "Ga", "Ga", "Ga", "Ga", "Ga", "Ga", "Ga", "O", "O", "O", "O", "O", "O", "O", "O", "O", "O", "O", "O", "O", "O", "O", "O", "Ga", "Ga", "Ga", "Ga", "Ga", "Ga", "Ga", "Ga", "O", "O", "O", "O", "O", "O", "O", "O", "Ga", "Ga", "Ga", "Ga", "Ga", "Ga", "Ga", "Ga", "O", "O", "O", "O", "O", "O", "O", "O", "O", "O", "O", "O", "O", "O", "O", "O", "Ga", "Ga", "Ga", "Ga", "Ga", "Ga", "Ga", "Ga", "O", "O", "O", "O", "O", "O", "O", "O", "Ga", "Ga", "Ga", "Ga", "O", "Ga", "Ga", "O", "O", "Ga", "O", "O", "Ga", "O", "O", "O", "O", "O", "Y", "O", "O", "Ga", "O", "Y", "Y", "Y", "O", "O", "Y", "O", "Au", "Y", "Ga", "Au", "Au", "Ga", "Ga", "Au", "Y", "Y", "Y", "Au", "Au", "Au", "Au", "Y", "Y", "Y", "Y", "Au", "Au", "Au", "Au", "Y", "Y", "Y", "Y", "Au", "Au", "Au", "Au"], "cartesian_positions_angstrom": [[-4.16, -2.747, -18.684], [-1.904, -5.61, -18.889], [-3.468, -11.316, -18.114], [-5.468, -9.223, -17.494], [-5.059, -6.05, -18.296], [-2.128, -8.55, -18.256], [-1.107, -2.765, -17.798], [-6.556, -11.932, -16.546], [-1.707, -1.469, -16.242], [-4.363, -3.469, -16.297], [-2.673, -5.379, -16.382], [-4.203, -7.368, -15.884], [-6.323, -5.157, -15.927], [-2.778, -9.815, -15.813], [-6.459, -11.97, -14.399], [-1.638, -1.63, -14.052], [-7.578, -7.382, -13.784], [-4.529, -4.546, -13.475], [-3.723, -11.4, -13.405], [-6.24, -5.818, -13.093], [-4.485, -9.778, -13.073], [-2.819, -5.804, -13.111], [-7.699, -10.851, -13.108], [-6.156, -9.074, -12.975], [-6.243, -3.049, -12.917], [-2.883, -3.074, -12.87], [-2.931, -8.835, -12.775], [-1.493, -4.513, -12.783], [-4.585, -10.034, -11.022], [-4.563, -4.18, -11.032], [-4.565, -1.47, -11.054], [-7.553, -7.433, -10.941], [-1.542, -1.557, -10.982], [-6.062, -2.789, -10.966], [-3.07, -2.809, -10.937], [-1.507, -4.242, -10.894], [-4.576, -7.442, -10.87], [-7.57, -10.105, -10.916], [-3.024, -8.61, -10.831], [-6.079, -8.692, -10.822], [-4.559, -5.777, -10.069], [-4.561, -11.612, -10.02], [-1.501, -5.85, -9.964], [-7.594, -11.64, -9.882], [-3.051, -5.783, -8.992], [-6.047, -5.763, -8.971], [-6.068, -2.874, -8.968], [-3.056, -2.89, -8.959], [-3.074, -11.575, -8.942], [-6.043, -11.588, -8.934], [-3.028, -8.751, -8.893], [-6.077, -8.76, -8.876], [-1.52, -2.886, -7.933], [-4.565, -2.895, -7.904], [-4.55, -8.695, -7.857], [-7.593, -8.708, -7.842], [-3.039, -5.871, -7.054], [-6.067, -5.875, -7.046], [-0.013, -0.09, -7.016], [-3.028, -0.093, -7.014], [-7.593, -7.082, -6.984], [-4.561, -1.291, -6.988], [-4.55, -7.092, -6.957], [-1.52, -1.313, -6.957], [-1.519, -4.46, -6.899], [-4.556, -4.464, -6.882], [-7.598, -10.293, -6.857], [-4.554, -10.283, -6.854], [-3.039, -11.462, -5.031], [-6.077, -11.462, -5.033], [-6.078, -5.649, -5.043], [-3.034, -5.648, -5.043], [-3.038, -8.846, -4.931], [-6.076, -8.846, -4.931], [-6.076, -3.038, -4.931], [-3.038, -3.038, -4.931], [-7.596, -10.055, -4.864], [-4.557, -10.055, -4.864], [-4.557, -4.247, -4.864], [-1.519, -4.247, -4.864], [-6.076, -1.428, -4.054], [-3.038, -1.428, -4.054], [-6.076, -7.236, -4.054], [-3.038, -7.236, -4.054], [-4.557, -1.385, -3.02], [-1.519, -1.385, -3.02], [-4.557, -7.193, -3.02], [-7.596, -7.193, -3.02], [-7.596, -10.19, -2.931], [-4.557, -10.19, -2.931], [-4.557, -4.382, -2.931], [-1.519, -4.382, -2.931], [-6.076, -10.147, -1.897], [-3.038, -10.147, -1.897], [-3.038, -4.339, -1.897], [-6.076, -4.339, -1.897], [-4.557, -1.52, -1.087], [-1.519, -1.52, -1.087], [-4.557, -7.328, -1.087], [-7.596, -7.328, -1.087], [-3.038, -2.729, -1.02], [-6.076, -2.729, -1.02], [-3.038, -8.537, -1.02], [-6.076, -8.537, -1.02], [-3.038, -0.118, -0.913], [-6.076, -0.118, -0.913], [-3.038, -5.926, -0.913], [-6.076, -5.926, -0.913], [-4.557, -1.303, 0.913], [-1.519, -1.303, 0.913], [-4.557, -7.111, 0.913], [-7.596, -7.111, 0.913], [-7.596, -10.308, 1.02], [-4.557, -10.308, 1.02], [-4.557, -4.5, 1.02], [-1.519, -4.5, 1.02], [-6.076, -11.517, 1.087], [-3.038, -11.517, 1.087], [-3.038, -5.709, 1.087], [-6.076, -5.709, 1.087], [-4.557, -2.89, 1.897], [-1.519, -2.89, 1.897], [-4.557, -8.698, 1.897], [-7.596, -8.698, 1.897], [-3.038, -2.847, 2.931], [-6.076, -2.847, 2.931], [-3.038, -8.655, 2.931], [-6.076, -8.655, 2.931], [-3.038, -0.036, 3.02], [-6.076, -0.036, 3.02], [-3.038, -5.844, 3.02], [-6.076, -5.844, 3.02], [-4.557, -11.61, 4.054], [-7.596, -11.61, 4.054], [-1.519, -5.802, 4.054], [-4.557, -5.802, 4.054], [-3.038, -2.982, 4.864], [-6.076, -2.982, 4.864], [-3.038, -8.79, 4.864], [-6.076, -8.79, 4.864], [-1.519, -4.192, 4.931], [-4.557, -4.192, 4.931], [-7.596, -10.0, 4.931], [-4.557, -10.0, 4.931], [-1.512, -1.581, 5.036], [-4.557, -1.582, 5.036], [-7.592, -7.382, 5.039], [-4.553, -7.381, 5.041], [-3.034, -8.57, 6.859], [-6.074, -8.562, 6.863], [-3.029, -2.778, 6.868], [-6.07, -2.773, 6.887], [-3.034, -0.138, 6.943], [-3.025, -5.921, 6.991], [-6.066, -5.935, 7.004], [-6.071, -0.157, 6.991], [-1.524, -1.361, 7.021], [-4.542, -1.362, 7.02], [-4.54, -7.142, 7.024], [-7.592, -7.145, 7.022], [-6.075, -10.153, 7.848], [-3.038, -10.153, 7.869], [-3.016, -4.331, 7.937], [-6.059, -4.342, 7.93], [-4.562, -10.133, 8.894], [-7.59, -10.122, 8.898], [-1.553, -1.516, 8.942], [-4.499, -1.507, 8.941], [-4.523, -7.285, 8.939], [-7.602, -7.289, 8.942], [-4.539, -4.29, 8.98], [-1.496, -4.296, 8.992], [-6.063, -1.549, 9.865], [-6.063, -7.299, 9.914], [-3.021, -7.201, 9.993], [-3.026, -1.443, 10.036], [-3.034, -11.532, 10.781], [-4.61, -10.144, 10.852], [-7.53, -10.142, 10.845], [-6.062, -8.834, 10.92], [-6.028, -5.731, 10.939], [-4.52, -4.336, 10.982], [-3.068, -8.802, 10.984], [-6.073, -11.474, 10.968], [-1.489, -4.334, 11.004], [-3.016, -5.633, 10.924], [-6.041, -2.982, 11.049], [-3.021, -2.94, 11.159], [-7.764, -10.239, 12.803], [-4.375, -10.194, 12.834], [-6.092, -0.498, 12.932], [-4.444, -4.604, 12.94], [-1.489, -4.528, 12.941], [-3.001, -8.828, 12.99], [-7.784, -7.473, 13.106], [-5.998, -6.274, 13.134], [-2.901, -5.88, 13.905], [-3.067, -2.795, 13.572], [-1.797, -1.138, 13.76], [-4.334, -7.624, 13.856], [-6.113, -11.037, 14.064], [-4.407, -1.198, 13.959], [-7.63, -7.715, 16.206], [-4.535, -7.957, 16.109], [-6.151, -5.539, 16.302], [-3.408, -5.186, 16.633], [-5.997, -1.362, 16.197], [-1.522, -3.436, 16.447], [-8.66, -10.318, 16.493], [-6.184, -10.141, 17.005], [-5.062, -3.42, 18.192], [-2.119, -6.686, 18.894], [-1.483, -0.504, 18.355], [-5.203, -6.286, 18.893], [-4.373, -0.63, 18.557], [-4.003, -9.165, 18.801], [-2.035, -3.614, 19.077], [-7.94, -10.276, 20.481], [-4.514, -7.84, 21.384], [-6.412, -4.733, 21.319], [-3.345, -1.998, 21.208], [-4.957, -10.837, 21.14], [-7.543, -7.561, 21.708], [-3.369, -5.054, 21.391], [-6.284, -1.779, 20.634], [-6.382, -9.641, 23.638], [-2.295, -6.186, 24.12], [-5.006, -3.753, 24.396], [-0.556, -0.564, 23.314], [-3.311, -9.156, 23.931], [-5.303, -6.815, 24.177], [-1.813, -3.293, 23.495], [-3.704, -1.055, 24.043]]}}], "notes_on_the_results": {"notes": ["in cells 1 and 2 one or more of the contact's atoms have at least four O neighbours, as in their oxide, which the mixed layer's thickness can miss; the barrier is that of this reacted interface", "in cell 1 the two interfaces together hold much more O than the semiconductor's formula gives, as the search could add and remove atoms; a real contact with less O to draw on could have another barrier", "at electron barriers under 0.31 eV the Fermi level is inside r²SCAN's own conduction band, whose electrons may hold the barrier up", "in all of its cells the two crystals have mixed, so the interface isn't abrupt: the barrier there is that of the mixed layer found, and not of the contact's own crystal and face, and the interface energy includes the heat of that reaction, as far as this thin cell and short search let it go", "the search could add or remove atoms at the chemical potentials given, as if from a reservoir, and the interface energy includes what that gained; had the two crystals been their only source, with pure elements left over, the same cells would give −1.87 J/m², or less if those elements reacted in turn", "the valence edge is the highest level on the k-mesh, without spin–orbit coupling, so the gap and the hole barrier may be a little over this method's converged values"]}, "run_times": ["structure search with the learned potential PET-MAD, 2 runs (173 to 233 atoms): 919 to 1,116 s each on 16 vCPUs (AMD EPYC).", "r²SCAN relaxation, 2 runs (173 to 233 atoms): 315 to 456 s each on 16 vCPUs (AMD EPYC).", "r²SCAN single point (173 atoms): 2,429 s on 16 vCPUs (Intel Xeon).", "r²SCAN single point (233 atoms): 602 s on 16 vCPUs (AMD EPYC)."]}